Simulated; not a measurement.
{"formula": "K2LiSbBr6", "space_group": "R-3", "property": "electric field gradients and quadrupole couplings", "method": {"name": "r²SCAN+rVV10", "program": "dft", "known_error": "In our tests on 74 crystals, 83 quadrupole couplings of various elements lay typically 10% from the measured ones, and within 25% four times in five, though small ones can be far off."}, "notes": ["The gradients are for atoms at rest. Vzz is the tensor's principal value of largest size. A coupling is the size of eQVzz/h, for the isotope's tabulated quadrupole moment Q (Stone, IAEA, INDC(NDS)-0833, 2021).", "Spin–orbit coupling is left out, which can move the gradients at and beside Sb. In our tests it moved some heavy elements' by next to nothing, and Bi's in Bi₂Se₃ by over half.", "The remaining notes are on the crystal's structure and ground state.", "The gap of a halide in r²SCAN+rVV10 is typically 25 to 35% too narrow, by our tests.", "With spin–orbit coupling a gap in r²SCAN+rVV10 is usually too narrow, so it needn't be nearer the real one than the gap without."], "values": {"sites": {"K": {"Vzz_1e21_V_per_m2": 1.1, "asymmetry": 0.0, "isotope": "39K", "quadrupole_coupling_size_MHz": 1.61, "highest_NQR_line_MHz": 0.804}, "Li": {"Vzz_1e21_V_per_m2": 0.013, "asymmetry": 0.0, "isotope": "7Li", "quadrupole_coupling_size_MHz": 0.013, "highest_NQR_line_MHz": 0.006}, "Sb": {"Vzz_1e21_V_per_m2": 0.56, "asymmetry": 0.0, "isotope": "121Sb", "quadrupole_coupling_size_MHz": 7.32, "highest_NQR_line_MHz": 2.2}, "Br": {"Vzz_1e21_V_per_m2": 24.3, "asymmetry": 0.02, "Vzz_axis": "towards a neighbouring Sb", "isotope": "79Br", "quadrupole_coupling_size_MHz": 181, "highest_NQR_line_MHz": 90.6}}}, "structure": {"cell": {"a": 7.693, "c": 18.144}, "sites": [["K", "6c", 0, 0, 0.2382], ["Li", "3a", 0, 0, 0], ["Sb", "3b", 0, 0, 0.5], ["Br", "18f", 0.0042, 0.423, 0.7481]], "relaxed_in": "r²SCAN+rVV10", "starting_structure": "a calculated one from the Alexandria database"}, "ground_state": {"method": "r²SCAN+rVV10", "program": "dft", "energy_above_hull_meV_per_atom": 30, "magnetic_order": "none"}, "notes_on_the_results": {"notes": ["Among the atoms of Br, Vzz lies along 3 different directions.", "By Löwdin's projections, Br's p orbital along the axis of Vzz holds 1.68 electrons, and the two across it 1.94 each on average. These counts move charge from anions to cations, so they compare only between sites with like neighbours, and to about 0.03 electron. In our tests such counts followed large changes of a gradient, but not always those of about 10%.", "The remaining notes are on the crystal's structure and ground state.", "The crystal's relaxation began in space group R3 with 10 atoms in the primitive cell, and ended within 0.03 Å of the higher symmetry of space group R-3."]}, "run_times": {"this_property": ["r²SCAN+rVV10 single point with electric field gradients (10 atoms, 5×5×5 k-mesh): 29 s on 4 vCPUs (Intel Xeon).", "r²SCAN+rVV10 single point (10 atoms, 5×5×5 k-mesh): 34 s on 4 vCPUs (Intel Xeon).", "Together these used 4.2 vCPU-minutes."]}}